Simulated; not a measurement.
{"material": "amorphous Be₀.₈Sr₀.₂O₁ on 4H-SiC", "family": "amorphous insulators on GaN and silicon carbide", "design": {"channel": "4H-SiC", "host": "Be", "guest": "Sr", "share": 0.2, "nitrogen": 0}, "what": "one periodic stack of amorphous Be₀.₈Sr₀.₂O₁ and 4H-SiC(0001), with two interfaces", "formula": "Be52Sr13C120H24O77Si120", "method": "Quenched from the melt with the learned potential PET-MAD, and partly relaxed in r²SCAN with the channel's inner planes held. The barriers use this stack's line-up, HSE06 edges for the channel, and dielectric-dependent PBE0 edges for the vibrating glass. The channel is two mirrored halves, whose backs are capped with hydrogen and face each other across a gap.", "check_against_measurements": {"summary": "Barriers for holes were compared with 18 photoemission values from three groups, mostly of simple oxides on GaN. A change of insulator within one group's values was 0.63 eV off, against 1.03 eV for predicting no change, but among the metal oxides alone it was hardly better than predicting no change. Barriers for electrons failed the same check (1.6 eV off, no better than no change), and oxynitrides, the interface's own dipole and the other properties are unchecked.", "properties": {"barrier for holes": {"bar": "missed, with an error in a change of 0.63 eV, where 0.5 was allowed and predicting no change gives 1.03", "least_change_taken_as_resolved": "0.65 eV"}}, "failed": {"barrier for electrons": "an error in a change of 1.63 eV, against a bar of 0.50 and 1.60 for predicting no change"}}, "known_limit": "Against 12 measured cases on GaN and SiC, ten of this method's conduction edges were within about 0.8 eV, as often high as low. MgO's was about 3 eV too low, and that of an oxide of Al and Ti 1.5 eV too high. So a change in the barrier for electrons between insulators was no better than predicting none.", "caveats": ["By our own rule, a cell is partly crystallised if its cations' strongest Bragg peak is over half a perfect crystal's. Glassy ones have 0.15 to 0.4 of it, and some lie between.", "The hybrid's gaps of these glasses can miss those of real films by about 2 eV either way. Silica's is 9.9 eV against a measured 8.9 (Afanas'ev and Stesmans, 2000), and MgO's barriers on GaN are 2.3 eV for holes and 0.1 for electrons, against a measured 1.2 and 2.8 (Supardan and colleagues, 2019)."], "quench_ps": 13.8, "partly_crystallised": false, "strongest_bragg_peak_of_the_cations": 0.148, "barriers_ev": {"electrons": 1.194, "holes": 2.854}, "r2scan_gap_at_one_k_point_ev": 2.513, "largest_force_left_ev_angstrom": 0.108, "structure_from_learned_potential": {"lattice_angstrom": [[9.228, 5.328, 0.0], [-9.228, 5.328, 0.0], [0.0, 0.0, 45.877]], "sites_fractional": [["Si", 0.9956, 0.5034, 0.5977], ["Si", 0.1718, 0.8376, 0.595], ["Si", 0.9988, 0.9999, 0.5965], ["Si", 0.1663, 0.3337, 0.5993], ["Si", 0.3329, 0.6677, 0.596], ["Si", 0.3387, 0.1767, 0.5993], ["Si", 0.5014, 0.5045, 0.5963], ["Si", 0.6638, 0.8338, 0.5957], ["Si", 0.499, 0.9979, 0.5979], ["Si", 0.6677, 0.3414, 0.598], ["Si", 0.8371, 0.6726, 0.5952], ["Si", 0.8269, 0.1621, 0.5998], ["C", 0.1648, 0.6662, 0.5829], ["C", 0.3381, 0.0078, 0.5841], ["C", 0.1675, 0.168, 0.5846], ["C", 0.3326, 0.5003, 0.5838], ["C", 0.4992, 0.8346, 0.5822], ["C", 0.502, 0.3384, 0.5834], ["C", 0.6683, 0.67, 0.583], ["C", 0.8317, 0.0014, 0.5838], ["C", 0.665, 0.1694, 0.5856], ["C", 0.8322, 0.5032, 0.5828], ["C", 0.0033, 0.8366, 0.5825], ["C", 0.9959, 0.3326, 0.5861], ["Si", 0.166, 0.666, 0.5421], ["Si", 0.3348, 0.0021, 0.5427], ["Si", 0.1672, 0.167, 0.5431], ["Si", 0.3328, 0.4996, 0.5426], ["Si", 0.4997, 0.8337, 0.5419], ["Si", 0.5001, 0.3338, 0.5425], ["Si", 0.6666, 0.667, 0.5419], ["Si", 0.833, 0.0009, 0.5425], ["Si", 0.6664, 0.1672, 0.5433], ["Si", 0.833, 0.5002, 0.5421], ["Si", 0.0007, 0.8339, 0.5418], ["Si", 0.9988, 0.3327, 0.5436], ["C", 0.1667, 0.5, 0.5289], ["C", 0.3333, 0.8333, 0.5289], ["C", 0.1667, 1.0, 0.5289], ["C", 0.3333, 0.3333, 0.5289], ["C", 0.5, 0.6667, 0.5289], ["C", 0.5, 0.1667, 0.5289], ["C", 0.6667, 0.5, 0.5289], ["C", 0.8333, 0.8333, 0.5289], ["C", 0.6667, 1.0, 0.5289], ["C", 0.8333, 0.3333, 0.5289], ["C", 0.0, 0.6667, 0.5289], ["C", 0.0, 0.1667, 0.5289], ["Si", 0.1667, 0.5, 0.4876], ["Si", 0.3333, 0.8333, 0.4876], ["Si", 0.1667, 1.0, 0.4876], ["Si", 0.3333, 0.3333, 0.4876], ["Si", 0.5, 0.6667, 0.4876], ["Si", 0.5, 0.1667, 0.4876], ["Si", 0.6667, 0.5, 0.4876], ["Si", 0.8333, 0.8333, 0.4876], ["Si", 0.6667, 1.0, 0.4876], ["Si", 0.8333, 0.3333, 0.4876], ["Si", 0.0, 0.6667, 0.4876], ["Si", 0.0, 0.1667, 0.4876], ["C", 0.1667, 0.6667, 0.4738], ["C", 0.3333, 0.0, 0.4738], ["C", 0.1667, 0.1667, 0.4738], ["C", 0.3333, 0.5, 0.4738], ["C", 0.5, 0.8333, 0.4738], ["C", 0.5, 0.3333, 0.4738], ["C", 0.6667, 0.6667, 0.4738], ["C", 0.8333, 0.0, 0.4738], ["C", 0.6667, 0.1667, 0.4738], ["C", 0.8333, 0.5, 0.4738], ["C", 0.0, 0.8333, 0.4738], ["C", 0.0, 0.3333, 0.4738], ["Si", 0.1667, 0.6667, 0.4327], ["Si", 0.3333, 0.0, 0.4327], ["Si", 0.1667, 0.1667, 0.4327], ["Si", 0.3333, 0.5, 0.4327], ["Si", 0.5, 0.8333, 0.4327], ["Si", 0.5, 0.3333, 0.4327], ["Si", 0.6667, 0.6667, 0.4327], ["Si", 0.8333, 0.0, 0.4327], ["Si", 0.6667, 0.1667, 0.4327], ["Si", 0.8333, 0.5, 0.4327], ["Si", 0.0, 0.8333, 0.4327], ["Si", 0.0, 0.3333, 0.4327], ["C", 1.0, 0.5, 0.4191], ["C", 0.1667, 0.8333, 0.4191], ["C", 0.0, 0.0, 0.4191], ["C", 0.1667, 0.3333, 0.4191], ["C", 0.3333, 0.6667, 0.4191], ["C", 0.3333, 0.1667, 0.4191], ["C", 0.5, 0.5, 0.4191], ["C", 0.6667, 0.8333, 0.4191], ["C", 0.5, 1.0, 0.4191], ["C", 0.6667, 0.3333, 0.4191], ["C", 0.8333, 0.6667, 0.4191], ["C", 0.8333, 0.1667, 0.4191], ["Si", 1.0, 0.5, 0.3778], ["Si", 0.1667, 0.8333, 0.3778], ["Si", 0.0, 0.0, 0.3778], ["Si", 0.1667, 0.3333, 0.3778], ["Si", 0.3333, 0.6667, 0.3778], ["Si", 0.3333, 0.1667, 0.3778], ["Si", 0.5, 0.5, 0.3778], ["Si", 0.6667, 0.8333, 0.3778], ["Si", 0.5, 1.0, 0.3778], ["Si", 0.6667, 0.3333, 0.3778], ["Si", 0.8333, 0.6667, 0.3778], ["Si", 0.8333, 0.1667, 0.3778], ["C", 0.1667, 0.6667, 0.3641], ["C", 0.3333, 0.0, 0.3641], ["C", 0.1667, 0.1667, 0.3641], ["C", 0.3333, 0.5, 0.3641], ["C", 0.5, 0.8333, 0.3641], ["C", 0.5, 0.3333, 0.3641], ["C", 0.6667, 0.6667, 0.3641], ["C", 0.8333, 0.0, 0.3641], ["C", 0.6667, 0.1667, 0.3641], ["C", 0.8333, 0.5, 0.3641], ["C", 0.0, 0.8333, 0.3641], ["C", 0.0, 0.3333, 0.3641], ["H", 0.1667, 0.6667, 0.3407], ["H", 0.3333, 0.0, 0.3407], ["H", 0.1667, 0.1667, 0.3407], ["H", 0.3333, 0.5, 0.3407], ["H", 0.5, 0.8333, 0.3407], ["H", 0.5, 0.3333, 0.3407], ["H", 0.6667, 0.6667, 0.3407], ["H", 0.8333, 0.0, 0.3407], ["H", 0.6667, 0.1667, 0.3407], ["H", 0.8333, 0.5, 0.3407], ["H", 0.0, 0.8333, 0.3407], ["H", 0.0, 0.3333, 0.3407], ["Si", 0.9958, 0.4988, 0.0016], ["Si", 0.1628, 0.8382, 0.9978], ["Si", 0.9966, 0.0014, 0.0006], ["Si", 0.1637, 0.3393, 0.0003], ["Si", 0.3404, 0.6728, 0.9991], ["Si", 0.3351, 0.1714, 0.999], ["Si", 0.4997, 0.4977, 0.9979], ["Si", 0.6693, 0.8412, 0.9999], ["Si", 0.4995, 0.0004, 0.9996], ["Si", 0.6623, 0.3322, 0.0012], ["Si", 0.8317, 0.667, 0.9992], ["Si", 0.8348, 0.1697, 0.0017], ["C", 0.1668, 0.6695, 0.0114], ["C", 0.3316, 0.0015, 0.0125], ["C", 0.1659, 0.1696, 0.0126], ["C", 0.3353, 0.5027, 0.0126], ["C", 0.5022, 0.8368, 0.0145], ["C", 0.4995, 0.3348, 0.0143], ["C", 0.6655, 0.6693, 0.0119], ["C", 0.8338, 0.0033, 0.0148], ["C", 0.6658, 0.1679, 0.0135], ["C", 0.8303, 0.5007, 0.0143], ["C", 0.9972, 0.8342, 0.0134], ["C", 0.9985, 0.3362, 0.0154], ["Si", 0.1671, 0.6677, 0.0541], ["Si", 0.3327, 0.0001, 0.0542], ["Si", 0.1668, 0.1672, 0.0544], ["Si", 0.3342, 0.5007, 0.0543], ["Si", 0.5004, 0.8338, 0.055], ["Si", 0.4997, 0.3336, 0.055], ["Si", 0.6663, 0.667, 0.0541], ["Si", 0.8332, 0.0002, 0.0554], ["Si", 0.6662, 0.1667, 0.055], ["Si", 0.8326, 0.5002, 0.0553], ["Si", 0.9995, 0.8332, 0.0546], ["Si", 0.9998, 0.3338, 0.0557], ["C", 0.1667, 0.5, 0.0685], ["C", 0.3333, 0.8333, 0.0685], ["C", 0.1667, 1.0, 0.0685], ["C", 0.3333, 0.3333, 0.0685], ["C", 0.5, 0.6667, 0.0685], ["C", 0.5, 0.1667, 0.0685], ["C", 0.6667, 0.5, 0.0685], ["C", 0.8333, 0.8333, 0.0685], ["C", 0.6667, 1.0, 0.0685], ["C", 0.8333, 0.3333, 0.0685], ["C", 0.0, 0.6667, 0.0685], ["C", 0.0, 0.1667, 0.0685], ["Si", 0.1667, 0.5, 0.1098], ["Si", 0.3333, 0.8333, 0.1098], ["Si", 0.1667, 1.0, 0.1098], ["Si", 0.3333, 0.3333, 0.1098], ["Si", 0.5, 0.6667, 0.1098], ["Si", 0.5, 0.1667, 0.1098], ["Si", 0.6667, 0.5, 0.1098], ["Si", 0.8333, 0.8333, 0.1098], ["Si", 0.6667, 1.0, 0.1098], ["Si", 0.8333, 0.3333, 0.1098], ["Si", 0.0, 0.6667, 0.1098], ["Si", 0.0, 0.1667, 0.1098], ["C", 0.1667, 0.6667, 0.1235], ["C", 0.3333, 0.0, 0.1235], ["C", 0.1667, 0.1667, 0.1235], ["C", 0.3333, 0.5, 0.1235], ["C", 0.5, 0.8333, 0.1235], ["C", 0.5, 0.3333, 0.1235], ["C", 0.6667, 0.6667, 0.1235], ["C", 0.8333, 0.0, 0.1235], ["C", 0.6667, 0.1667, 0.1235], ["C", 0.8333, 0.5, 0.1235], ["C", 0.0, 0.8333, 0.1235], ["C", 0.0, 0.3333, 0.1235], ["Si", 0.1667, 0.6667, 0.1647], ["Si", 0.3333, 0.0, 0.1647], ["Si", 0.1667, 0.1667, 0.1647], ["Si", 0.3333, 0.5, 0.1647], ["Si", 0.5, 0.8333, 0.1647], ["Si", 0.5, 0.3333, 0.1647], ["Si", 0.6667, 0.6667, 0.1647], ["Si", 0.8333, 0.0, 0.1647], ["Si", 0.6667, 0.1667, 0.1647], ["Si", 0.8333, 0.5, 0.1647], ["Si", 0.0, 0.8333, 0.1647], ["Si", 0.0, 0.3333, 0.1647], ["C", 1.0, 0.5, 0.1783], ["C", 0.1667, 0.8333, 0.1783], ["C", 0.0, 0.0, 0.1783], ["C", 0.1667, 0.3333, 0.1783], ["C", 0.3333, 0.6667, 0.1783], ["C", 0.3333, 0.1667, 0.1783], ["C", 0.5, 0.5, 0.1783], ["C", 0.6667, 0.8333, 0.1783], ["C", 0.5, 1.0, 0.1783], ["C", 0.6667, 0.3333, 0.1783], ["C", 0.8333, 0.6667, 0.1783], ["C", 0.8333, 0.1667, 0.1783], ["Si", 1.0, 0.5, 0.2195], ["Si", 0.1667, 0.8333, 0.2195], ["Si", 0.0, 0.0, 0.2195], ["Si", 0.1667, 0.3333, 0.2195], ["Si", 0.3333, 0.6667, 0.2195], ["Si", 0.3333, 0.1667, 0.2195], ["Si", 0.5, 0.5, 0.2195], ["Si", 0.6667, 0.8333, 0.2195], ["Si", 0.5, 1.0, 0.2195], ["Si", 0.6667, 0.3333, 0.2195], ["Si", 0.8333, 0.6667, 0.2195], ["Si", 0.8333, 0.1667, 0.2195], ["C", 0.1667, 0.6667, 0.2333], ["C", 0.3333, 0.0, 0.2333], ["C", 0.1667, 0.1667, 0.2333], ["C", 0.3333, 0.5, 0.2333], ["C", 0.5, 0.8333, 0.2333], ["C", 0.5, 0.3333, 0.2333], ["C", 0.6667, 0.6667, 0.2333], ["C", 0.8333, 0.0, 0.2333], ["C", 0.6667, 0.1667, 0.2333], ["C", 0.8333, 0.5, 0.2333], ["C", 0.0, 0.8333, 0.2333], ["C", 0.0, 0.3333, 0.2333], ["H", 0.1667, 0.6667, 0.2566], ["H", 0.3333, 0.0, 0.2566], ["H", 0.1667, 0.1667, 0.2566], ["H", 0.3333, 0.5, 0.2566], ["H", 0.5, 0.8333, 0.2566], ["H", 0.5, 0.3333, 0.2566], ["H", 0.6667, 0.6667, 0.2566], ["H", 0.8333, 0.0, 0.2566], ["H", 0.6667, 0.1667, 0.2566], ["H", 0.8333, 0.5, 0.2566], ["H", 0.0, 0.8333, 0.2566], ["H", 0.0, 0.3333, 0.2566], ["Sr", 0.6337, 0.6792, 0.925], ["Be", 0.6783, 0.3527, 0.6707], ["O", 0.292, 0.5671, 0.7977], ["O", 0.6494, 0.823, 0.632], ["Be", 0.8493, 0.026, 0.9495], ["O", 0.6706, 0.4617, 0.8152], ["Be", 0.3476, 0.2249, 0.7915], ["Be", 0.7752, 0.7054, 0.8048], ["Be", 0.4932, 0.362, 0.6481], ["O", 0.8512, 0.683, 0.6317], ["O", 0.7902, 0.3266, 0.7813], ["O", 0.4199, 0.7171, 0.8684], ["O", 0.3634, 0.2132, 0.6345], ["O", 0.5472, 0.381, 0.6808], ["Be", 0.8309, 0.2169, 0.6651], ["Sr", 0.6675, 0.0587, 0.7745], ["Be", 0.7433, 0.7023, 0.8662], ["O", 0.9821, 0.9933, 0.9644], ["O", 0.5082, 0.9914, 0.9644], ["Be", 0.0356, 0.8631, 0.7766], ["Sr", 0.1292, 0.1464, 0.6699], ["O", 0.3833, 0.8733, 0.786], ["O", 0.6525, 0.5395, 0.8735], ["O", 0.0366, 0.1699, 0.7307], ["Be", 0.1712, 0.5292, 0.8249], ["Be", 0.5049, 0.8489, 0.9516], ["Be", 0.9493, 0.8361, 0.6474], ["Be", 0.2588, 0.6974, 0.8612], ["Be", 0.4987, 0.2125, 0.8346], ["O", 0.471, 0.3533, 0.7731], ["O", 0.7269, 0.6207, 0.724], ["Be", 0.4947, 0.3967, 0.8885], ["Be", 0.254, 0.8339, 0.7606], ["O", 0.209, 0.6988, 0.8282], ["Be", 0.7369, 0.9593, 0.7095], ["Be", 0.9408, 0.3179, 0.792], ["O", 0.6677, 0.3451, 0.9642], ["O", 0.279, 0.8697, 0.7273], ["O", 0.3528, 0.1926, 0.9639], ["O", 0.045, 0.8569, 0.6738], ["Be", 0.6426, 0.1036, 0.7036], ["O", 0.9312, 0.7654, 0.7975], ["O", 0.8095, 0.5245, 0.6791], ["Be", 0.0402, 0.3582, 0.8529], ["O", 0.8532, 0.1737, 0.9659], ["O", 0.3944, 0.4685, 0.8943], ["Be", 0.3424, 0.5468, 0.8754], ["O", 0.8534, 0.0642, 0.9174], ["O", 0.9735, 0.5114, 0.6332], ["O", 0.9627, 0.4748, 0.9652], ["Be", 0.745, 0.7649, 0.706], ["Be", 0.2935, 0.551, 0.7232], ["Be", 0.0459, 0.2182, 0.7646], ["Be", 0.0005, 0.9276, 0.8901], ["O", 0.0096, 0.3998, 0.8219], ["Sr", 0.2244, 0.2675, 0.9258], ["Be", 0.184, 0.0618, 0.7552], ["O", 0.1964, 0.4945, 0.8589], ["Sr", 0.6494, 0.3482, 0.7375], ["Be", 0.5001, 0.3279, 0.9491], ["O", 0.6371, 0.6784, 0.6796], ["Be", 0.331, 0.3061, 0.7496], ["O", 0.1681, 0.3324, 0.6342], ["Be", 0.0789, 0.9362, 0.9472], ["O", 0.9619, 0.2174, 0.8682], ["O", 0.5162, 0.5159, 0.6326], ["O", 0.5029, 0.4777, 0.9625], ["O", 0.3239, 0.4541, 0.7434], ["Sr", 0.6545, 0.1343, 0.9232], ["O", 0.641, 0.7982, 0.7286], ["Be", 0.7235, 0.342, 0.8096], ["O", 0.9871, 0.9778, 0.6317], ["Sr", 0.3075, 0.0331, 0.8847], ["O", 0.8673, 0.9288, 0.7019], ["O", 0.7421, 0.7472, 0.8344], ["O", 0.7729, 0.1077, 0.7229], ["O", 0.3865, 0.6726, 0.7022], ["Be", 0.6003, 0.6722, 0.6472], ["O", 0.0822, 0.9695, 0.8602], ["O", 0.1087, 0.9913, 0.9165], ["O", 0.6708, 0.9904, 0.825], ["O", 0.4663, 0.2997, 0.8563], ["Be", 0.6278, 0.0737, 0.8452], ["O", 0.2061, 0.2052, 0.7754], ["O", 0.4918, 0.3021, 0.9154], ["Be", 0.3347, 0.9821, 0.7964], ["O", 0.495, 0.9644, 0.6338], ["Be", 0.3401, 0.8201, 0.6441], ["O", 0.5159, 0.8485, 0.9185], ["Be", 0.4925, 0.8623, 0.8869], ["O", 0.6199, 0.9307, 0.6835], ["Be", 0.8198, 0.4902, 0.961], ["Be", 0.6071, 0.4408, 0.8475], ["Be", 0.6566, 0.68, 0.7471], ["Be", 0.1617, 0.8353, 0.6617], ["Sr", 0.9152, 0.0305, 0.8338], ["Be", 0.9895, 0.3297, 0.952], ["Be", 0.5469, 0.764, 0.6974], ["Sr", 0.1539, 0.5058, 0.6656], ["Sr", 0.1699, 0.6445, 0.9293], ["Be", 0.9323, 0.2015, 0.713], ["O", 0.1499, 0.5671, 0.72], ["O", 0.3679, 0.6976, 0.9641], ["Sr", 0.5221, 0.7465, 0.8205], ["O", 0.309, 0.1501, 0.732], ["O", 0.205, 0.9466, 0.7765], ["O", 0.6767, 0.377, 0.6336], ["O", 0.1448, 0.8474, 0.9623], ["Be", 0.3719, 0.0435, 0.726], ["O", 0.7054, 0.2286, 0.6799], ["O", 0.8289, 0.6386, 0.9636], ["Be", 0.2906, 0.7531, 0.7065], ["O", 0.7917, 0.1259, 0.6355], ["Be", 0.8467, 0.5378, 0.6458], ["O", 0.1992, 0.8451, 0.6298], ["O", 0.6454, 0.6438, 0.7801], ["O", 0.6801, 0.8682, 0.964], ["O", 0.3327, 0.6789, 0.6313], ["O", 0.5326, 0.1029, 0.7257], ["Sr", 0.0081, 0.7272, 0.8472], ["Be", 0.6688, 0.5437, 0.6893], ["Be", 0.2439, 0.4611, 0.7726], ["O", 0.8445, 0.7971, 0.8897], ["O", 0.5362, 0.0148, 0.8737], ["Be", 0.5863, 0.4843, 0.7899], ["Sr", 0.0004, 0.7163, 0.7166], ["O", 0.1388, 0.6726, 0.7692], ["O", 0.0766, 0.392, 0.7658], ["O", 0.9214, 0.1554, 0.7868], ["O", 0.2575, 0.7844, 0.6751], ["Be", 0.2535, 0.7053, 0.7957], ["Be", 0.9397, 0.2084, 0.9009], ["Be", 0.1005, 0.5361, 0.7522], ["O", 0.1973, 0.7591, 0.8834], ["Be", 0.9674, 0.0054, 0.7278], ["O", 0.019, 0.9284, 0.7474], ["O", 0.0025, 0.3509, 0.919], ["O", 0.9703, 0.26, 0.682], ["Be", 0.6362, 0.9599, 0.6486], ["O", 0.1411, 0.3535, 0.9656], ["O", 0.6465, 0.2213, 0.8327], ["O", 0.3876, 0.1294, 0.8103]]}, "structure_after_r2scan": {"lattice_angstrom": [[9.228, 5.328, 0.0], [-9.228, 5.328, 0.0], [0.0, 0.0, 45.877]], "sites_fractional": [["Si", 0.9965, 0.5003, 0.5977], ["Si", 0.1728, 0.8347, 0.5952], ["Si", 0.0, 0.9966, 0.5972], ["Si", 0.1677, 0.3314, 0.5994], ["Si", 0.3333, 0.6645, 0.5962], ["Si", 0.3392, 0.1728, 0.599], ["Si", 0.5017, 0.5006, 0.5964], ["Si", 0.6643, 0.8297, 0.5961], ["Si", 0.5006, 0.9952, 0.5979], ["Si", 0.6678, 0.3369, 0.5976], ["Si", 0.8373, 0.6694, 0.5956], ["Si", 0.828, 0.1586, 0.5999], ["C", 0.1655, 0.6637, 0.583], ["C", 0.3387, 0.0046, 0.5841], ["C", 0.1677, 0.1651, 0.5849], ["C", 0.3336, 0.4979, 0.5839], ["C", 0.5002, 0.8317, 0.5824], ["C", 0.5025, 0.3352, 0.5833], ["C", 0.6688, 0.6668, 0.5832], ["C", 0.8328, 0.9978, 0.5842], ["C", 0.6663, 0.1666, 0.5856], ["C", 0.8326, 0.5005, 0.583], ["C", 0.0038, 0.8336, 0.5829], ["C", 0.9972, 0.3302, 0.5862], ["Si", 0.166, 0.6655, 0.5422], ["Si", 0.3349, 0.0017, 0.5427], ["Si", 0.167, 0.1664, 0.5432], ["Si", 0.3331, 0.4993, 0.5426], ["Si", 0.4999, 0.8331, 0.542], ["Si", 0.5002, 0.3333, 0.5424], ["Si", 0.6668, 0.6666, 0.542], ["Si", 0.8333, 0.0001, 0.5427], ["Si", 0.6664, 0.1666, 0.5432], ["Si", 0.8331, 0.4999, 0.5422], ["Si", 0.0008, 0.8334, 0.542], ["Si", 0.9991, 0.3322, 0.5436], ["C", 0.1667, 0.5, 0.5289], ["C", 0.3333, 0.8333, 0.5289], ["C", 0.1667, 1.0, 0.5289], ["C", 0.3333, 0.3333, 0.5289], ["C", 0.5, 0.6667, 0.5289], ["C", 0.5, 0.1667, 0.5289], ["C", 0.6667, 0.5, 0.5289], ["C", 0.8333, 0.8333, 0.5289], ["C", 0.6667, 1.0, 0.5289], ["C", 0.8333, 0.3333, 0.5289], ["C", 0.0, 0.6667, 0.5289], ["C", 0.0, 0.1667, 0.5289], ["Si", 0.1667, 0.5, 0.4876], ["Si", 0.3333, 0.8333, 0.4876], ["Si", 0.1667, 1.0, 0.4876], ["Si", 0.3333, 0.3333, 0.4876], ["Si", 0.5, 0.6667, 0.4876], ["Si", 0.5, 0.1667, 0.4876], ["Si", 0.6667, 0.5, 0.4876], ["Si", 0.8333, 0.8333, 0.4876], ["Si", 0.6667, 1.0, 0.4876], ["Si", 0.8333, 0.3333, 0.4876], ["Si", 0.0, 0.6667, 0.4876], ["Si", 0.0, 0.1667, 0.4876], ["C", 0.1667, 0.6667, 0.4738], ["C", 0.3333, 0.0, 0.4738], ["C", 0.1667, 0.1667, 0.4738], ["C", 0.3333, 0.5, 0.4738], ["C", 0.5, 0.8333, 0.4738], ["C", 0.5, 0.3333, 0.4738], ["C", 0.6667, 0.6667, 0.4738], ["C", 0.8333, 0.0, 0.4738], ["C", 0.6667, 0.1667, 0.4738], ["C", 0.8333, 0.5, 0.4738], ["C", 0.0, 0.8333, 0.4738], ["C", 0.0, 0.3333, 0.4738], ["Si", 0.1667, 0.6667, 0.4327], ["Si", 0.3333, 0.0, 0.4327], ["Si", 0.1667, 0.1667, 0.4327], ["Si", 0.3333, 0.5, 0.4327], ["Si", 0.5, 0.8333, 0.4327], ["Si", 0.5, 0.3333, 0.4327], ["Si", 0.6667, 0.6667, 0.4327], ["Si", 0.8333, 0.0, 0.4327], ["Si", 0.6667, 0.1667, 0.4327], ["Si", 0.8333, 0.5, 0.4327], ["Si", 0.0, 0.8333, 0.4327], ["Si", 0.0, 0.3333, 0.4327], ["C", 1.0, 0.5, 0.4191], ["C", 0.1667, 0.8333, 0.4191], ["C", 0.0, 0.0, 0.4191], ["C", 0.1667, 0.3333, 0.4191], ["C", 0.3333, 0.6667, 0.4191], ["C", 0.3333, 0.1667, 0.4191], ["C", 0.5, 0.5, 0.4191], ["C", 0.6667, 0.8333, 0.4191], ["C", 0.5, 1.0, 0.4191], ["C", 0.6667, 0.3333, 0.4191], ["C", 0.8333, 0.6667, 0.4191], ["C", 0.8333, 0.1667, 0.4191], ["Si", 1.0, 0.5, 0.3778], ["Si", 0.1667, 0.8333, 0.3778], ["Si", 0.0, 0.0, 0.3778], ["Si", 0.1667, 0.3333, 0.3778], ["Si", 0.3333, 0.6667, 0.3778], ["Si", 0.3333, 0.1667, 0.3778], ["Si", 0.5, 0.5, 0.3778], ["Si", 0.6667, 0.8333, 0.3778], ["Si", 0.5, 1.0, 0.3778], ["Si", 0.6667, 0.3333, 0.3778], ["Si", 0.8333, 0.6667, 0.3778], ["Si", 0.8333, 0.1667, 0.3778], ["C", 0.1667, 0.6667, 0.3641], ["C", 0.3333, 0.0, 0.3641], ["C", 0.1667, 0.1667, 0.3641], ["C", 0.3333, 0.5, 0.3641], ["C", 0.5, 0.8333, 0.3641], ["C", 0.5, 0.3333, 0.3641], ["C", 0.6667, 0.6667, 0.3641], ["C", 0.8333, 0.0, 0.3641], ["C", 0.6667, 0.1667, 0.3641], ["C", 0.8333, 0.5, 0.3641], ["C", 0.0, 0.8333, 0.3641], ["C", 0.0, 0.3333, 0.3641], ["H", 0.1667, 0.6667, 0.3407], ["H", 0.3333, 0.0, 0.3407], ["H", 0.1667, 0.1667, 0.3407], ["H", 0.3333, 0.5, 0.3407], ["H", 0.5, 0.8333, 0.3407], ["H", 0.5, 0.3333, 0.3407], ["H", 0.6667, 0.6667, 0.3407], ["H", 0.8333, 0.0, 0.3407], ["H", 0.6667, 0.1667, 0.3407], ["H", 0.8333, 0.5, 0.3407], ["H", 0.0, 0.8333, 0.3407], ["H", 0.0, 0.3333, 0.3407], ["Si", 0.9958, 0.4965, 0.0013], ["Si", 0.1623, 0.8367, 0.998], ["Si", 0.9957, 0.9988, 0.0005], ["Si", 0.1628, 0.3365, 0.9999], ["Si", 0.3387, 0.6699, 0.9997], ["Si", 0.3345, 0.1693, 0.9991], ["Si", 0.4985, 0.4951, 0.9978], ["Si", 0.6672, 0.8382, 0.0004], ["Si", 0.498, 0.9979, 0.9998], ["Si", 0.6618, 0.3298, 0.0015], ["Si", 0.8312, 0.6653, 0.9993], ["Si", 0.8338, 0.167, 0.0018], ["C", 0.1658, 0.6677, 0.0114], ["C", 0.3311, 1.0, 0.0126], ["C", 0.165, 0.1675, 0.0124], ["C", 0.334, 0.4999, 0.0126], ["C", 0.5006, 0.8346, 0.0148], ["C", 0.4989, 0.3329, 0.0144], ["C", 0.6645, 0.6668, 0.0119], ["C", 0.8329, 0.0008, 0.0148], ["C", 0.665, 0.1655, 0.0136], ["C", 0.8306, 0.4989, 0.0143], ["C", 0.9966, 0.8324, 0.0135], ["C", 0.9981, 0.3341, 0.0152], ["Si", 0.1667, 0.6672, 0.054], ["Si", 0.3327, 0.9998, 0.0542], ["Si", 0.1666, 0.1668, 0.0542], ["Si", 0.334, 0.4999, 0.0542], ["Si", 0.5002, 0.8334, 0.0551], ["Si", 0.4996, 0.3333, 0.055], ["Si", 0.6659, 0.6665, 0.0541], ["Si", 0.8332, 0.9999, 0.0553], ["Si", 0.666, 0.1662, 0.055], ["Si", 0.8327, 0.4998, 0.0552], ["Si", 0.9993, 0.833, 0.0546], ["Si", 0.9998, 0.3335, 0.0555], ["C", 0.1667, 0.5, 0.0685], ["C", 0.3333, 0.8333, 0.0685], ["C", 0.1667, 1.0, 0.0685], ["C", 0.3333, 0.3333, 0.0685], ["C", 0.5, 0.6667, 0.0685], ["C", 0.5, 0.1667, 0.0685], ["C", 0.6667, 0.5, 0.0685], ["C", 0.8333, 0.8333, 0.0685], ["C", 0.6667, 1.0, 0.0685], ["C", 0.8333, 0.3333, 0.0685], ["C", 0.0, 0.6667, 0.0685], ["C", 0.0, 0.1667, 0.0685], ["Si", 0.1667, 0.5, 0.1098], ["Si", 0.3333, 0.8333, 0.1098], ["Si", 0.1667, 1.0, 0.1098], ["Si", 0.3333, 0.3333, 0.1098], ["Si", 0.5, 0.6667, 0.1098], ["Si", 0.5, 0.1667, 0.1098], ["Si", 0.6667, 0.5, 0.1098], ["Si", 0.8333, 0.8333, 0.1098], ["Si", 0.6667, 1.0, 0.1098], ["Si", 0.8333, 0.3333, 0.1098], ["Si", 0.0, 0.6667, 0.1098], ["Si", 0.0, 0.1667, 0.1098], ["C", 0.1667, 0.6667, 0.1235], ["C", 0.3333, 0.0, 0.1235], ["C", 0.1667, 0.1667, 0.1235], ["C", 0.3333, 0.5, 0.1235], ["C", 0.5, 0.8333, 0.1235], ["C", 0.5, 0.3333, 0.1235], ["C", 0.6667, 0.6667, 0.1235], ["C", 0.8333, 0.0, 0.1235], ["C", 0.6667, 0.1667, 0.1235], ["C", 0.8333, 0.5, 0.1235], ["C", 0.0, 0.8333, 0.1235], ["C", 0.0, 0.3333, 0.1235], ["Si", 0.1667, 0.6667, 0.1647], ["Si", 0.3333, 0.0, 0.1647], ["Si", 0.1667, 0.1667, 0.1647], ["Si", 0.3333, 0.5, 0.1647], ["Si", 0.5, 0.8333, 0.1647], ["Si", 0.5, 0.3333, 0.1647], ["Si", 0.6667, 0.6667, 0.1647], ["Si", 0.8333, 0.0, 0.1647], ["Si", 0.6667, 0.1667, 0.1647], ["Si", 0.8333, 0.5, 0.1647], ["Si", 0.0, 0.8333, 0.1647], ["Si", 0.0, 0.3333, 0.1647], ["C", 1.0, 0.5, 0.1783], ["C", 0.1667, 0.8333, 0.1783], ["C", 0.0, 0.0, 0.1783], ["C", 0.1667, 0.3333, 0.1783], ["C", 0.3333, 0.6667, 0.1783], ["C", 0.3333, 0.1667, 0.1783], ["C", 0.5, 0.5, 0.1783], ["C", 0.6667, 0.8333, 0.1783], ["C", 0.5, 1.0, 0.1783], ["C", 0.6667, 0.3333, 0.1783], ["C", 0.8333, 0.6667, 0.1783], ["C", 0.8333, 0.1667, 0.1783], ["Si", 1.0, 0.5, 0.2195], ["Si", 0.1667, 0.8333, 0.2195], ["Si", 0.0, 0.0, 0.2195], ["Si", 0.1667, 0.3333, 0.2195], ["Si", 0.3333, 0.6667, 0.2195], ["Si", 0.3333, 0.1667, 0.2195], ["Si", 0.5, 0.5, 0.2195], ["Si", 0.6667, 0.8333, 0.2195], ["Si", 0.5, 1.0, 0.2195], ["Si", 0.6667, 0.3333, 0.2195], ["Si", 0.8333, 0.6667, 0.2195], ["Si", 0.8333, 0.1667, 0.2195], ["C", 0.1667, 0.6667, 0.2333], ["C", 0.3333, 0.0, 0.2333], ["C", 0.1667, 0.1667, 0.2333], ["C", 0.3333, 0.5, 0.2333], ["C", 0.5, 0.8333, 0.2333], ["C", 0.5, 0.3333, 0.2333], ["C", 0.6667, 0.6667, 0.2333], ["C", 0.8333, 0.0, 0.2333], ["C", 0.6667, 0.1667, 0.2333], ["C", 0.8333, 0.5, 0.2333], ["C", 0.0, 0.8333, 0.2333], ["C", 0.0, 0.3333, 0.2333], ["H", 0.1667, 0.6667, 0.2566], ["H", 0.3333, 0.0, 0.2566], ["H", 0.1667, 0.1667, 0.2566], ["H", 0.3333, 0.5, 0.2566], ["H", 0.5, 0.8333, 0.2566], ["H", 0.5, 0.3333, 0.2566], ["H", 0.6667, 0.6667, 0.2566], ["H", 0.8333, 0.0, 0.2566], ["H", 0.6667, 0.1667, 0.2566], ["H", 0.8333, 0.5, 0.2566], ["H", 0.0, 0.8333, 0.2566], ["H", 0.0, 0.3333, 0.2566], ["Sr", 0.6385, 0.6802, 0.9263], ["Be", 0.6807, 0.3403, 0.6703], ["O", 0.2949, 0.543, 0.798], ["O", 0.6502, 0.815, 0.6325], ["Be", 0.8385, 0.0158, 0.9501], ["O", 0.683, 0.446, 0.8142], ["Be", 0.3522, 0.2014, 0.7913], ["Be", 0.7737, 0.6801, 0.8053], ["Be", 0.5014, 0.3531, 0.6472], ["O", 0.8502, 0.6775, 0.6324], ["O", 0.8035, 0.3077, 0.7808], ["O", 0.4188, 0.7061, 0.8681], ["O", 0.3655, 0.2057, 0.6344], ["O", 0.5488, 0.3672, 0.6807], ["Be", 0.8366, 0.2079, 0.665], ["Sr", 0.6709, 0.0356, 0.7739], ["Be", 0.7468, 0.6787, 0.8672], ["O", 0.9783, 0.9871, 0.9643], ["O", 0.5052, 0.9873, 0.9646], ["Be", 0.0361, 0.844, 0.7765], ["Sr", 0.1442, 0.1466, 0.6695], ["O", 0.3801, 0.8456, 0.7875], ["O", 0.6785, 0.5153, 0.874], ["O", 0.0439, 0.1499, 0.7295], ["Be", 0.175, 0.4977, 0.8259], ["Be", 0.4989, 0.8436, 0.9518], ["Be", 0.953, 0.8305, 0.6482], ["Be", 0.2631, 0.6898, 0.8606], ["Be", 0.5039, 0.1924, 0.8346], ["O", 0.4774, 0.3288, 0.7727], ["O", 0.7287, 0.6039, 0.7242], ["Be", 0.5135, 0.3891, 0.8887], ["Be", 0.2565, 0.8092, 0.7613], ["O", 0.1999, 0.6638, 0.8285], ["Be", 0.7417, 0.946, 0.7091], ["Be", 0.9487, 0.2876, 0.7925], ["O", 0.6679, 0.3428, 0.9646], ["O", 0.2898, 0.8551, 0.7285], ["O", 0.3534, 0.1898, 0.964], ["O", 0.0472, 0.8434, 0.6745], ["Be", 0.6487, 0.0896, 0.7035], ["O", 0.9308, 0.7486, 0.7977], ["O", 0.8113, 0.5127, 0.6792], ["Be", 0.0559, 0.3241, 0.8539], ["O", 0.8513, 0.1683, 0.966], ["O", 0.4233, 0.4732, 0.8938], ["Be", 0.3546, 0.5377, 0.8753], ["O", 0.8304, 0.0424, 0.9179], ["O", 0.9739, 0.5062, 0.6333], ["O", 0.9626, 0.4717, 0.9649], ["Be", 0.7463, 0.748, 0.7066], ["Be", 0.2856, 0.5288, 0.7233], ["Be", 0.0504, 0.1923, 0.7639], ["Be", 0.0011, 0.9104, 0.8896], ["O", 0.0162, 0.3598, 0.8232], ["Sr", 0.2332, 0.269, 0.9251], ["Be", 0.1881, 0.0402, 0.7546], ["O", 0.2099, 0.4617, 0.8585], ["Sr", 0.6703, 0.335, 0.7365], ["Be", 0.5029, 0.3223, 0.9497], ["O", 0.6338, 0.6633, 0.6803], ["Be", 0.337, 0.2857, 0.7492], ["O", 0.1726, 0.3312, 0.6343], ["Be", 0.077, 0.9329, 0.947], ["O", 0.9813, 0.1853, 0.8702], ["O", 0.52, 0.5089, 0.6328], ["O", 0.5022, 0.4735, 0.9624], ["O", 0.3289, 0.4351, 0.743], ["Sr", 0.6507, 0.1329, 0.9237], ["O", 0.642, 0.7814, 0.7295], ["Be", 0.7341, 0.3246, 0.8086], ["O", 0.9921, 0.9731, 0.6326], ["Sr", 0.3051, 0.0203, 0.8836], ["O", 0.8661, 0.9095, 0.7017], ["O", 0.7377, 0.7178, 0.8353], ["O", 0.7814, 0.0954, 0.7222], ["O", 0.3836, 0.6624, 0.7042], ["Be", 0.6054, 0.664, 0.6474], ["O", 0.0795, 0.9394, 0.8595], ["O", 0.1079, 0.9852, 0.9158], ["O", 0.6722, 0.9694, 0.8247], ["O", 0.477, 0.2869, 0.8556], ["Be", 0.6301, 0.0559, 0.8443], ["O", 0.2118, 0.1827, 0.7751], ["O", 0.4978, 0.2915, 0.9159], ["Be", 0.3327, 0.9563, 0.7974], ["O", 0.4984, 0.9612, 0.6338], ["Be", 0.3453, 0.8185, 0.6434], ["O", 0.501, 0.8383, 0.9187], ["Be", 0.4899, 0.8526, 0.8866], ["O", 0.6182, 0.9172, 0.6843], ["Be", 0.8202, 0.4878, 0.9613], ["Be", 0.6225, 0.4229, 0.8471], ["Be", 0.6558, 0.6603, 0.7476], ["Be", 0.1706, 0.8356, 0.662], ["Sr", 0.9163, 0.0037, 0.8332], ["Be", 0.9872, 0.3199, 0.9514], ["Be", 0.5466, 0.7453, 0.6985], ["Sr", 0.1523, 0.4991, 0.6658], ["Sr", 0.173, 0.6501, 0.9305], ["Be", 0.9421, 0.1885, 0.7125], ["O", 0.1303, 0.5169, 0.7202], ["O", 0.3655, 0.6928, 0.9646], ["Sr", 0.5233, 0.7246, 0.8203], ["O", 0.3118, 0.1301, 0.7314], ["O", 0.2063, 0.9231, 0.7765], ["O", 0.6737, 0.367, 0.6336], ["O", 0.1444, 0.8457, 0.9625], ["Be", 0.3794, 0.0301, 0.7264], ["O", 0.7118, 0.2199, 0.6806], ["O", 0.8284, 0.6361, 0.9637], ["Be", 0.3262, 0.7738, 0.7048], ["O", 0.7932, 0.1194, 0.6355], ["Be", 0.8487, 0.533, 0.6458], ["O", 0.2026, 0.841, 0.6301], ["O", 0.6446, 0.6213, 0.7804], ["O", 0.6756, 0.8644, 0.9645], ["O", 0.3332, 0.6744, 0.6316], ["O", 0.5398, 0.0877, 0.7261], ["Sr", 0.001, 0.6962, 0.8473], ["Be", 0.6683, 0.5285, 0.6896], ["Be", 0.2501, 0.4378, 0.7727], ["O", 0.843, 0.7827, 0.8902], ["O", 0.5343, 0.0029, 0.8724], ["Be", 0.5912, 0.4616, 0.7893], ["Sr", 0.0083, 0.6923, 0.7164], ["O", 0.1401, 0.6452, 0.7685], ["O", 0.0828, 0.3637, 0.7672], ["O", 0.9224, 0.1235, 0.7855], ["O", 0.2753, 0.7942, 0.6752], ["Be", 0.2501, 0.6744, 0.796], ["Be", 0.9331, 0.1822, 0.9015], ["Be", 0.0949, 0.5016, 0.7527], ["O", 0.1965, 0.7448, 0.8827], ["Be", 0.9732, 0.9849, 0.7266], ["O", 0.0237, 0.907, 0.7465], ["O", 0.992, 0.3293, 0.9182], ["O", 0.9755, 0.2458, 0.6814], ["Be", 0.6359, 0.9495, 0.6488], ["O", 0.1401, 0.3477, 0.965], ["O", 0.6534, 0.205, 0.8315], ["O", 0.3877, 0.1051, 0.8112]]}, "definitions": "The barrier for holes is the channel's valence edge less the insulator's, and that for electrons is the insulator's conduction edge less the channel's. By our own rule, the glass's valence edge passes over one filled level for every 20 anions, which in oxides usually puts it 0.2 to 0.7 eV under the highest, and with nitrogen can put it further. Its conduction edge passes over up to as many empty levels that are spread over fewer than ten atoms.", "run_times": ["r²SCAN and HSE06 on the channel's crystal (8 atoms): 8 s on 16 vCPUs (Intel Xeon).", "melt, quench and vibrations of the glass with PET-MAD, 6 runs (140 atoms): 1,829 to 1,855 s each on 4 vCPUs (Intel Xeon).", "r²SCAN relaxation of the glass in the DFT code, 6 runs (140 atoms): 88 to 543 s each on 16 vCPUs (AMD EPYC, Intel Xeon).", "levels of the glass in the DFT code, once with HSE06 and twice with dielectric-dependent PBE0, 6 runs (140 atoms): 239 to 446 s each on 16 vCPUs (AMD EPYC, Intel Xeon).", "melt and quench of the insulator on the channel with PET-MAD, 10 runs (310 atoms): 665 to 1,106 s each on 16 vCPUs (AMD EPYC, Intel Xeon).", "r²SCAN relaxation of the stack in the DFT code, 10 runs (406 atoms): 193 to 436 s each on 16 vCPUs (AMD EPYC, Intel Xeon)."]}